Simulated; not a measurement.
{"formula": "Ba5SrZn4", "space_group": "P4/mmm", "property": "relaxed structure and formation energy", "method": {"name": "r²SCAN", "program": "dft", "known_error": "On alloys and other crystals with few anions or none in our tests, it missed measured formation enthalpies by 0.05 eV per atom and volumes by 1.5% on average. Its competing phases and elements may have used any of our builds. Put on one zero, their energies agreed within 0.13 meV per atom in nine of ten, but about one magnetic run in fifty ended in another state."}, "notes": ["A learned potential took the relaxation's first steps, and DFT finished it. No distortion of lower symmetry was looked for, except any that an order of spins or orbitals brings, so the crystal may be unstable against one.", "The hull is built from a list of measured and predicted phases of these elements, in the same method. Most of those were relaxed by a learned potential and then loosely by DFT, which in a few left the potential's cell as it was.", "The states at the Fermi level are averaged over about 0.1 eV.", "A label such as Ba1 counts that element's sites, in the structure's order.", "The formation energy is relative to bcc Ba, fcc Sr (ferromagnetic in r²SCAN, unlike the real metal; the moments lower that metal by about 8 meV per Sr atom) and hcp Zn.", "Our list of phases has no other structure of this formula, so none was compared."], "values": {"formation_energy_eV_per_atom": -0.133, "energy_above_hull_meV_per_atom": 36, "cohesive_energy_eV_per_atom": 1.92, "band_gap_eV": 0.0, "states_at_fermi_level_per_eV_per_atom": 0.79, "unenhanced_sommerfeld_coefficient_mJ_per_K2_per_mol_of_atoms": 1.86, "density_g_per_cm3": 4.41, "volume_Å3_per_atom": 38.98, "magnetic_order": "none", "dimensions_of_bonding": 3, "is_polar": false, "nearest_neighbours_Å": {"Ba–Zn": 3.47, "Sr–Sr": 4.11}, "neighbours": {"Ba1": "8 Zn at 3.54 Å and 6 Ba (2 at 4.08 and 4 at 4.11 Å)", "Ba2": "8 Zn (4 at 3.56 and 4 at 3.57 Å) and 6 Ba (1 at 3.97, 1 at 4.08 and 4 at 4.11 Å)", "Ba3": "4 Zn at 3.47 Å, 5 Ba (1 at 3.97 and 4 at 4.11 Å) and 4 Sr at 4.55 Å", "Sr": "4 Sr at 4.11 Å and 8 Ba at 4.55 Å [cuboctahedron]", "Zn1": "8 Ba (4 at 3.54 and 4 at 3.56 Å)", "Zn2": "8 Ba (4 at 3.47 and 4 at 3.57 Å) [cube]"}, "lowest_mixture_of_other_formulas": [{"formula": "Ba2Zn", "space_group": "I4/mmm", "share_of_atoms": 0.75, "formation_energy_eV_per_atom": -0.149, "structure_is_from": "the Materials Project"}, {"formula": "SrZn2", "space_group": "Imma", "share_of_atoms": 0.15, "formation_energy_eV_per_atom": -0.246, "structure_is_from": "the Materials Project"}, {"formula": "SrZn", "space_group": "Pnma", "share_of_atoms": 0.1, "formation_energy_eV_per_atom": -0.201, "structure_is_from": "the Materials Project"}], "energy_above_that_mixture_meV_per_atom": 36}, "structure": {"cell": {"a": 4.107, "c": 23.107}, "sites": [["Ba", "1a", 0, 0, 0], ["Ba", "2g", 0, 0, 0.1767], ["Ba", "2g", 0, 0, 0.3487], ["Sr", "1d", 0.5, 0.5, 0.5], ["Zn", "2h", 0.5, 0.5, 0.0874], ["Zn", "2h", 0.5, 0.5, 0.2665]], "relaxed_in": "r²SCAN", "before_relaxation": {"source": "a calculated one from the Alexandria database", "space_group": "P4/mmm", "cell": {"a": 4.14, "c": 22.88}, "sites": [["Ba", "1a", 0, 0, 0], ["Ba", "2g", 0, 0, 0.1793], ["Ba", "2g", 0, 0, 0.3545], ["Sr", "1d", 0.5, 0.5, 0.5], ["Zn", "2h", 0.5, 0.5, 0.0894], ["Zn", "2h", 0.5, 0.5, 0.271]]}}, "notes_on_the_results": {"notes": ["The relaxed crystal is itself among the listed phases, one from Alexandria.", "No lower state came from starting with parallel spins. The first, coarse run had moments, which died in the relaxation."]}, "run_times": {"relaxation_and_ground_state": ["The learned potential PET-MAD, first guess at the structure, which DFT may not use (10 atoms): 9 s on 4 vCPUs (Intel Xeon).", "r²SCAN single point, 4 runs (10 atoms): from 11 s (98 k-points, light settings) to 29 s (98 k-points, spin-polarised, light settings) on 4 vCPUs (AMD EPYC), summing to 92 s.", "r²SCAN relaxation, 2 runs (10 atoms): 16 s (288 k-points, 4 steps) and 26 s (98 k-points, spin-polarised, 5 steps) on 16 vCPUs (AMD EPYC).", "r²SCAN single point with band energies (10 atoms, 128 k-points, bands at 70 k-points): 13 s on 16 vCPUs (AMD EPYC).", "Together these used 21 vCPU-minutes."]}}